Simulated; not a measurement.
{"formula": "Li2PaSn3Se6", "space_group": "C2/m", "property": "electric field gradients and quadrupole couplings", "method": {"name": "r²SCAN+rVV10", "program": "dft", "known_error": "In our tests on 74 crystals, none a known magnet or with a U, 83 quadrupole couplings lay typically 10% from the measured ones, but small ones can be far off, and in four salts with nearly degenerate d orbitals Fe's Mössbauer splittings were mostly 1.6 to 3 times too large."}, "notes": ["The gradients are for atoms at rest. Vzz is the tensor's principal value of largest size. A coupling is the size of eQVzz/h, for the isotope's tabulated quadrupole moment Q (Stone, IAEA, INDC(NDS)-0833, 2021). A site's number counts its element's sites in the structure's order.", "Spin–orbit coupling is left out, which can move the gradients at and beside Pa and Sn. In our tests it moved some heavy elements' by next to nothing, and Bi's in Bi₂Se₃ by over half.", "The gradients are those of the magnetic state, whose order, uneven filling of the orbitals or slight distortion can give a site a gradient or an asymmetry that the structure's symmetry forbids. Where it makes a site's atoms differ, the largest is given. An NQR line leaves out the hyperfine field of that order, which would split it.", "The remaining notes are on the crystal's structure and ground state.", "Few compounds of Pa have been made, so a missing competing phase is likelier than usual.", "A partly filled 5f shell has several states in r²SCAN, and a calculation can end in one that is up to 0.1 eV per atom above the lowest, with another gap and another ranking of the magnetic orders.", "r²SCAN puts the filled 5f levels of protactinium too high and the empty ones too low, so the real gap may be much wider than r²SCAN's.", "With spin–orbit coupling a gap in r²SCAN+rVV10 is usually too narrow, so it needn't be nearer the real one than the gap without.", "r²SCAN+rVV10 can choose the wrong magnetic order, or give one to a crystal that really has none."], "caution": "Some of these results are doubtful; see the notes after them.", "values": {"sites": {"Li": {"Vzz_1e21_V_per_m2": -0.021, "asymmetry": 0.12, "Vzz_axis": "towards a neighbouring Se", "isotope": "7Li", "quadrupole_coupling_size_MHz": 0.02, "highest_NQR_line_MHz": 0.01}, "Pa": {"Vzz_1e21_V_per_m2": null}, "Sn1": {"Vzz_1e21_V_per_m2": 3.4, "asymmetry": 0.38}, "Sn2": {"Vzz_1e21_V_per_m2": 1.0, "asymmetry": 0.57}, "Se1": {"Vzz_1e21_V_per_m2": -4.85, "asymmetry": 0.86}, "Se2": {"Vzz_1e21_V_per_m2": -5.53, "asymmetry": 0.79}}}, "structure": {"cell": {"a": 7.105, "b": 12.345, "c": 7.348, "beta": 108.2}, "sites": [["Li", "4g", 0, 0.3242, 0], ["Pa", "2a", 0, 0, 0], ["Sn", "2d", 0, 0.5, 0.5], ["Sn", "4h", 0, 0.1641, 0.5], ["Se", "4i", 0.2445, 0, 0.7542], ["Se", "8j", 0.2438, 0.1632, 0.2306]], "relaxed_in": "r²SCAN+rVV10", "starting_structure": "a calculated one from the Alexandria database"}, "ground_state": {"method": "r²SCAN+rVV10", "program": "dft", "energy_above_hull_meV_per_atom": 65, "magnetic_order": "antiferromagnetic", "kind_of_order_is_decided_in_this_method": false}, "notes_on_the_results": {"notes": ["In 10²¹ V/m², Vzz comes out as +6.86 (asymmetry 0.30) at Pa. That isn't given as a value, since the f shell may be partly filled, and this calculation can't be relied on for which of its orbitals are filled.", "Where the asymmetry is near 1, Vzz's sign and axis say little.", "The remaining notes are on the crystal's structure and ground state.", "The ground state's moments on protactinium are the spins alone, without the orbital moments that spin–orbit coupling brings. The real moments on protactinium, and their order, may be quite different, or they may vanish.", "The magnetic order is undecided, since the lowest states are too close to rank with confidence. The spins lie 7.1 Å or more apart and hardly couple, so they would be paramagnetic at all but the lowest temperatures.", "The gap depends on the order: in r²SCAN+rVV10 and on the same k-points, another state, with a net moment of 1.0 μB per formula unit, has a gap that is 0.09 eV narrower.", "The ground state's band edges weren't searched for again with spin–orbit coupling, so its gap with that may be too wide."]}, "run_times": {"this_property": ["r²SCAN+rVV10 single point with electric field gradients (24 atoms, 80 k-points, spin-polarised): 1.7 min on 16 vCPUs (Intel Xeon)."]}}